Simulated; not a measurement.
{"formula": "NaCuHfSe2S", "space_group": "Cmcm", "property": "refractive index and optical absorption", "method": {"name": "r²SCAN by independent particles, moved to HSE06's gap, without excitons, local fields, phonons or spin–orbit coupling", "program": "dft", "known_error": "In our tests on 54 crystals with direct gaps over 1.2 eV, it missed the refractive index measured below the gap by 3% on average, while Abbe numbers were about a quarter too high, and absorption near the edge was often only half the measured."}, "notes": ["The onsets share the error of HSE06's gap. In our tests on nine compounds of Cu with an early transition metal, HSE06 was usually too wide, by 0.3 eV on average, and in two such oxides of Ag it was within 0.25.", "The remaining notes are on the crystal's structure and ground state.", "r²SCAN puts Cu's and Ag's filled d levels too high, so such a compound's gap is typically 0.6 to 1.1 eV too narrow, and can close."], "caution": "Some of these results are doubtful; see the notes after them.", "structure": {"cell": {"a": 3.785, "b": 13.438, "c": 9.831}, "sites": [["Na", "4c", 0, 0.2611, 0.25], ["Cu", "4c", 0, 0.5306, 0.25], ["Hf", "4a", 0, 0, 0], ["Se", "8f", 0, 0.3641, 0.5534], ["S", "4c", 0, 0.9318, 0.25]], "relaxed_in": "r²SCAN", "starting_structure": "a calculated one from the Open Quantum Materials Database"}, "values": {"refractive_index_at_long_wavelengths": 2.84, "electronic_permittivity": 8.08, "refractive_index_at_589_nm": 3.15, "refractive_index_at_589_nm_by_polarisation": {"along a": 3.29, "along b": 2.91, "along c": 3.26}, "birefringence_at_long_wavelengths": 0.414, "birefringence_at_589_nm": 0.38, "abbe_number": null, "onset_of_direct_absorption_at_1_per_μm_eV": 1.37, "onset_above_band_gap_eV": 0.15, "onset_of_direct_absorption_at_10_per_μm_eV": 2.59, "direct_absorption_at_589_nm_per_μm": 6.2, "efficiency_of_an_ideal_solar_cell_0.5_μm_thick_by_direct_absorption_percent": 28.8}, "ground_state": {"method": "r²SCAN", "program": "dft", "energy_above_hull_meV_per_atom": 13, "magnetic_order": "none"}, "notes_on_the_results": {"notes": ["Every transition is moved up by 0.58 eV, which makes the least direct gap 1.33 eV, as in HSE06. The band gap in HSE06 is 1.22 eV, and without phonons nothing is absorbed between the two.", "The transition across r²SCAN's least direct gap, at Γ, is weak: its Kane energy 2|p|²/m is 0.18 eV, as a mean over polarisations (0.54 along a, 0.00 along b and 0.00 along c). The first transition at that point whose mean Kane energy is 1 eV or more lies 0.93 eV higher.", "Some polarisation reaches 1 per μm at 1.35 eV, and at 2.28 eV all of them do, a spread of 0.93 eV. By axis, it is first reached at 1.35 eV along a, 1.77 eV along b and 2.28 eV along c.", "Up to 8 eV, the mean ε₂, smoothed by 0.1 eV, has peaks of 13 at 3.4 eV and 8.3 at 6.3 eV.", "Light of 589 nm lies above the direct gap, so the index there is the real part of a complex one, which we haven't tested and which can change fast with the wavelength. The mean index rises by 0.3192 from 656 to 486 nm, for an Abbe number of 6.7, which doesn't count, since the crystal absorbs at or near those wavelengths.", "Sunlight (AM1.5G) offers 38.8 mA/cm² above the band gap of 1.22 eV, of which a film 500 nm thick on a mirror, with no reflection at its front, absorbs 33.7 by direct transitions. With only the radiative loss of a perfect absorber with that gap, a film's efficiency would be 28.8%."]}, "run_times": {"this_property": ["HSE06 single point with band energies (12 atoms, 81 k-points, bands at 3 k-points): 23 s on 16 vCPUs (AMD EPYC).", "r²SCAN single point with independent-particle optics (12 atoms, 144 k-points, 150 bands, k·p interpolation between the k-points): 2.3 min on 4 vCPUs (Intel Xeon).", "r²SCAN single point with independent-particle optics (12 atoms, 144 k-points, 1 k-point for the optics, 28 empty bands): 42 s on 4 vCPUs (Intel Xeon).", "Together these used 18 vCPU-minutes."]}}